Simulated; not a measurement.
{"formula": "SrCu2Ga2", "space_group": "I4/mmm", "property": "electric field gradients and quadrupole couplings", "method": {"name": "r²SCAN", "program": "dft", "known_error": "In our tests on 74 crystals, 83 quadrupole couplings of various elements lay typically 10% from the measured ones, and within 25% four times in five, though small ones can be far off."}, "notes": ["The gradients are for atoms at rest. Vzz is the tensor's principal value of largest size. A coupling is the size of eQVzz/h, for the isotope's tabulated quadrupole moment Q (Stone, IAEA, INDC(NDS)-0833, 2021)."], "caution": "Some of these results are doubtful; see the notes after them.", "values": {"sites": {"Sr": {"Vzz_1e21_V_per_m2": 2.68, "asymmetry": 0.0, "isotope": "87Sr", "quadrupole_coupling_size_MHz": 19.8, "highest_NQR_line_MHz": 3.29}, "Cu": {"Vzz_1e21_V_per_m2": -1.12, "asymmetry": 0.0, "Vzz_axis": "along c (towards a neighbouring Cu)", "isotope": "63Cu", "quadrupole_coupling_size_MHz": 5.98, "highest_NQR_line_MHz": 2.99}, "Ga": {"Vzz_1e21_V_per_m2": -3.37, "asymmetry": 0.0, "isotope": "69Ga", "quadrupole_coupling_size_MHz": 13.9, "highest_NQR_line_MHz": 6.96}}}, "structure": {"cell": {"a": 4.22, "c": 10.569}, "sites": [["Sr", "2a", 0, 0, 0], ["Cu", "4e", 0, 0, 0.3768], ["Ga", "4d", 0, 0.5, 0.25]], "relaxed_in": "r²SCAN", "starting_structure": "a calculated one from the Alexandria database"}, "ground_state": {"method": "r²SCAN", "program": "dft", "energy_above_hull_meV_per_atom": 87, "magnetic_order": "none"}, "notes_on_the_results": {"notes": ["At Cu, a coarser mesh of k-points changes the gradient by 9%.", "By Löwdin's projections, Cu's d orbitals hold 9.71 electrons, and dxy + dx²−y² − (dxz + dyz)/2 − dz² is −0.04, with z along the axis of Vzz. These counts move charge from anions to cations, so they compare only between sites with like neighbours, and to about 0.03 electron. A positive imbalance makes Vzz more positive, but uneven p orbitals, which aren't counted, often outweigh it.", "At Sr and Ga, a coarser mesh of k-points may change the gradient by up to a quarter, or by 0.04 × 10²¹ V/m² where it is small.", "The remaining notes are on the crystal's structure and ground state.", "Another structure of this formula, one built by analogy with a form of SrAu₂Ga₂, in space group P4/nmm, lies 35 meV per atom below the crystal."]}, "run_times": {"this_property": ["r²SCAN single point with electric field gradients, 2 runs (5 atoms): 22 s (1,944 k-points) and 47 s (4,608 k-points) on 4 vCPUs (Intel Xeon).", "r²SCAN single point (5 atoms, 972 k-points): 19 s on 4 vCPUs (Intel Xeon).", "Together these used 5.9 vCPU-minutes."]}}